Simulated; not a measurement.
{"formula": "TlInP2Se6", "space_group": "P-1", "property": "refractive index and optical absorption", "method": {"name": "r²SCAN+rVV10 by independent particles, moved to HSE06's gap, without excitons, local fields, phonons or spin–orbit coupling", "program": "dft", "known_error": "In our tests on 54 crystals with direct gaps over 1.2 eV, it missed the refractive index measured below the gap by 3% on average, while Abbe numbers were about a quarter too high, and absorption near the edge was often only half the measured."}, "notes": ["Local fields, which are strong in a molecule or a molecular ion, would lower the index most along its bonds, and can halve the birefringence. If p, d or f levels of Tl form a band edge, spin–orbit coupling mixes them, which can brighten a weak or forbidden transition, though not one that parity forbids, and can shrink the spread between polarisations.", "The onsets share the error of HSE06's gap. In our tests on 150 semiconductors to which it gave 1 to 4 eV, HSE06 missed the measured gap by 0.3 eV on average, and was up to about 1 eV too narrow in ionic ones.", "Coordinates of k are in the reciprocal axes of the conventional cell.", "The remaining notes are on the crystal's structure and ground state.", "The gap in r²SCAN+rVV10 is typically 20 to 30% too narrow, by our tests."], "caution": "Some of these results are doubtful; see the notes after them.", "structure": {"cell": {"a": 6.47, "b": 7.585, "c": 12.169, "alpha": 100.61, "beta": 93.65, "gamma": 113.3}, "sites": [["Tl", "2i", 0.185, 0.3244, 0.0385], ["In", "2i", 0.293, 0.0689, 0.5919], ["P", "2i", 0.0689, 0.6562, 0.2958], ["P", "2i", 0.1996, 0.9485, 0.2458], ["Se", "2i", 0.0545, 0.2848, 0.5383], ["Se", "2i", 0.0944, 0.9788, 0.7758], ["Se", "2i", 0.2003, 0.5556, 0.8321], ["Se", "2i", 0.3292, 0.9146, 0.0897], ["Se", "2i", 0.3585, 0.5775, 0.3152], ["Se", "2i", 0.4685, 0.1587, 0.3898]], "relaxed_in": "r²SCAN+rVV10", "starting_structure": "a measured one from the Crystallography Open Database"}, "values": {"refractive_index_at_long_wavelengths": 2.79, "electronic_permittivity": 7.77, "refractive_index_at_589_nm": 3.13, "refractive_index_at_589_nm_by_polarisation": {"at 22° from b": 2.83, "at 8° from a": 3.19, "at 29° from c": 3.33}, "birefringence_at_long_wavelengths": 0.366, "birefringence_at_589_nm": 0.499, "abbe_number": null, "onset_of_direct_absorption_at_1_per_μm_eV": 2.45, "onset_above_band_gap_eV": 0.27, "onset_of_direct_absorption_at_10_per_μm_eV": 2.75, "direct_absorption_at_589_nm_per_μm": 0, "efficiency_of_an_ideal_solar_cell_0.5_μm_thick_by_direct_absorption_percent": 12.2}, "ground_state": {"method": "r²SCAN+rVV10", "program": "dft", "energy_above_hull_meV_per_atom": 0, "magnetic_order": "none"}, "notes_on_the_results": {"notes": ["Every transition is moved up by 0.48 eV, which makes the least direct gap 2.35 eV, as in HSE06. The band gap in HSE06 is 2.18 eV, and without phonons nothing is absorbed between the two.", "The transition across r²SCAN+rVV10's least direct gap, at a point near k = (−0.46, 0.35, 0.39), is weak: its Kane energy 2|p|²/m is 0.07 eV, as a mean over polarisations. The first transition at that point whose mean Kane energy is 1 eV or more lies 0.83 eV higher.", "Some polarisation reaches 1 per μm at 2.41 eV, and at 2.50 eV all of them do, a spread of 0.09 eV. The first polarisation lies at 56° from c and the last at 29° from b, 78° apart.", "Up to 9 eV, the mean ε₂, smoothed by 0.1 eV, has a peak of 11 at 4.7 eV.", "The mean index rises by 0.4743 from 656 to 486 nm, for an Abbe number of 4.5, which doesn't count, since the crystal absorbs at or near those wavelengths.", "Sunlight (AM1.5G) offers 11.0 mA/cm² above the band gap of 2.18 eV, of which a film 500 nm thick on a mirror, with no reflection at its front, absorbs 7.1 by direct transitions. With only the radiative loss of a perfect absorber with that gap, a film's efficiency would be 12.2%.", "Spin–orbit coupling, which is left out, narrows the least direct gap by 0.06 eV, and may move the onsets by as much."]}, "run_times": {"this_property": ["HSE06 single point with band energies (20 atoms, 18 k-points, bands at 14 k-points): 47 s on 32 vCPUs (AMD EPYC).", "r²SCAN+rVV10 single point with independent-particle optics, 2 runs (20 atoms, 40 k-points): 20 s (1 k-point for the optics, 36 empty bands) and 6.7 min (96 empty bands, k·p interpolation between the k-points) on 16 vCPUs (AMD EPYC).", "Together these used 2.3 vCPU-hours."]}}